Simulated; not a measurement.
{"formula": "Ca8PtSn2", "space_group": "C2/m", "property": "plasma frequency and Fermi velocity", "method": {"name": "r²SCAN", "program": "The DFT code and BoltzTraP2 26.3.1", "known_error": "In our tests on 28 metals, its plasma frequencies missed the measured ones by 13% in the median and were mostly too high, most of all in the magnets Fe and FeSn, at 1.7 and 2.6 times the measured."}, "notes": ["BoltzTraP2 interpolated the bands from 524 irreducible k-points. The sums over the Fermi surface are at 300 K, without spin–orbit coupling. The plasma frequency is Drude's, unscreened. All electrons are taken to have one mean free path λ, which isn't calculated. Correlations that make electrons heavier are left out."], "values": {"plasma_frequency_eV": 1.86, "rms_fermi_velocity_1e5_m_per_s": 3.62, "resistivity_times_mean_free_path_1e-16_ohm_m2": 54.7, "lowest_plasma_frequency_eV": 1.35, "highest_plasma_frequency_eV": 2.12, "resistivity_times_mean_free_path_along_best_axis_1e-16_ohm_m2": 40.8, "resistivity_times_mean_free_path_along_worst_axis_1e-16_ohm_m2": 91.2}, "structure": {"cell": {"a": 18.846, "b": 5.312, "c": 7.197, "beta": 109.09}, "sites": [["Ca", "4i", 0.0952, 0, 0.4154], ["Ca", "4i", 0.1473, 0, 0.9405], ["Ca", "4i", 0.2941, 0, 0.7183], ["Ca", "4i", 0.4788, 0, 0.2045], ["Pt", "2a", 0, 0, 0], ["Sn", "4i", 0.3161, 0, 0.2949]], "relaxed_in": "r²SCAN", "starting_structure": "a calculated one from the Alexandria database"}, "ground_state": {"method": "r²SCAN", "program": "dft", "energy_above_hull_meV_per_atom": 53, "magnetic_order": "none"}, "notes_on_the_results": {"notes": ["The plasma frequency is 2.12 eV at 5° from c, 2.03 along b and 1.35 at 5° from the normal to the bc plane, with a root mean square of 1.86. On their own k-mesh, these sums have 0.31 states per eV and atom at the Fermi level.", "The resistivity times λ is 40.8 × 10⁻¹⁶ Ω m² at 6° from c, 51.7 along b and 91.2 at 6° from the normal to the bc plane, with a harmonic mean of 54.7."]}, "run_times": {"this_property": ["r²SCAN single point with band energies, 5 runs (11 atoms, 144 k-points): from 15 s (bands at 70 k-points) to 29 s (bands at 320 k-points) on 16 vCPUs (AMD EPYC), summing to 1.9 min.", "BoltzTraP2, band interpolation and Boltzmann transport, 3 runs (11 atoms, 5 bands): from 2 s (70 irreducible k-points) to 3 s (524 irreducible k-points) on 4 vCPUs (AMD EPYC), summing to 7 s.", "Together these used 31 vCPU-minutes."]}}